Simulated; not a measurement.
{"material": "amorphous Tb₀.₈Si₀.₂O₁.₆ on SiGe", "family": "amorphous insulators on silicon, germanium and other cubic channels", "design": {"channel": "SiGe", "host": "Tb", "guest": "Si", "share": 0.2, "nitrogen": 0}, "what": "one periodic stack of amorphous Tb₀.₈Si₀.₂O₁.₆ and SiGe(001), with two interfaces", "formula": "Tb36Ge44O88Si53", "method": "A stack is periodic, with two abrupt interfaces on SiGe(001), and has no native oxide, interlayer, hydrogen or fixed charge. The insulator has just enough extra anions to take the electrons of the faces' cut bonds. The channel is an unstrained, ordered cell of eight atoms, and not a random alloy. The insulator was melted and quenched between the faces by the learned potential PET-MAD, with every mass set to 25 u, under restraints that keep the channel whole, its back bonds free of anions, the anions apart and the film unpolarised. Then r²SCAN relaxed it for up to about eight steps at one k-point, with the channel's inner planes held, and lined up the two sides by the potentials at their atoms. The insulator's edges are medians over 6 cells of the glass alone, which PET-MAD quenched and r²SCAN relaxed. They are from PBE0 with 1/ε∞ of exact exchange, in one snapshot of PET-MAD's zero-point and 300 K vibrations. The channel's edges are HSE06's at r²SCAN's lattice, with the valence edge raised as spin–orbit coupling raises r²SCAN's. The code is our DFT code, but for the channel's lattice and spin–orbit shift and the glass's ε∞, which are VASP's.", "check_against_measurements": {"summary": "This method failed its check, against internal photoemission from one group on 12 channels and photoemission from seven groups on silicon. Between channels, a change in the insulator's conduction edge over the channel's valence edge was 0.68 eV off (root mean square), where 0.5 was allowed and predicting no change gives 0.70. A change of insulator was 0.69 eV off for electrons, against 0.64, and 0.87 for holes, against 0.92. Without silica, both were about twice as far off as predicting no change. Against internal photoemission, the conduction edges of insulators other than silica lay 0.5 eV too low on silicon, on average, and 0.5 eV too high on germanium. Barriers for holes were 0.7 eV too high on average, and Al₂O₃'s and HfO₂'s on silicon 0.9 to 2.3 eV too high. Nine of the alloy channels weren't compared, SiGe among them. The channel's gap, which the barrier for electrons subtracts, is unchecked, as are the density, the permittivity and the bonds.", "properties": {}}, "known_limit": "Where our DFT code holds a lanthanide's 4f shell in the core, it uses pslibrary's PAW files with an added f projector. That projector was set by agreement with VASP, so a repeat in VASP isn't wholly independent.", "caveats": ["The potential feels no long-range field, and it sets where the ions near the interface end up, and so the interface's dipole. Melting eight pairs again in r²SCAN moved their mean barriers by up to 0.7 eV, and the standard errors leave that out.", "A stack has a gap if r²SCAN gives it over 0.3 eV at its one k-point. The others are averaged in, and the mean is unsound if they are the majority.", "The learned potential treated Tb as Y. DFT has Tb with its 4f shell in the core, so the edges leave out any 4f levels.", "By our own rule, a cell is partly crystallised if its cations' strongest Bragg peak is over half a perfect crystal's. Glassy ones have 0.15 to 0.4 of it, and some lie between.", "The hybrid's gaps of these glasses can miss those of real films by about 2 eV either way. Silica's is 9.9 eV against a measured 8.9 (Afanas'ev and Stesmans, 2000)."], "this_stack": {"electron_barrier_ev": 2.661, "hole_barrier_ev": 2.499, "r2scan_gap_at_one_k_point_ev": 0.717}, "mean_of_all_stacks": {"electron_barrier_ev": 2.383, "hole_barrier_ev": 2.779, "percent_with_a_gap": 90.0}, "partly_crystallised": false, "strongest_bragg_peak_of_the_cations": 0.188, "mean_atom_of_the_channel_faces": {"bonds_to_insulator_anions": 1.938, "bonds_to_insulator_cations": 0.0, "bonds_along_the_face": 0.0, "share_with_under_four_bonds": 0.062}, "largest_force_left_ev_angstrom": 0.877, "quench_ps": 13.8, "structure_from_learned_potential": {"lattice_angstrom": [[11.106, 0.0, 0.0], [0.0, 11.106, 0.0], [0.0, 0.0, 31.903]], "sites_fractional": [["Si", 0.9713, 0.9852, 0.4358], ["Ge", 0.2836, 0.2773, 0.4418], ["Si", 0.9741, 0.4763, 0.4332], ["Ge", 0.2457, 0.7784, 0.4436], ["Si", 0.4774, 0.9728, 0.4392], ["Ge", 0.7536, 0.2769, 0.4278], ["Si", 0.4965, 0.4965, 0.4393], ["Ge", 0.7609, 0.7653, 0.4411], ["Si", 0.1232, 0.3717, 0.3952], ["Ge", 0.3839, 0.126, 0.3954], ["Si", 0.1132, 0.8798, 0.3932], ["Ge", 0.3695, 0.6284, 0.3986], ["Si", 0.6151, 0.3923, 0.3876], ["Ge", 0.8751, 0.1266, 0.3908], ["Si", 0.6175, 0.8706, 0.394], ["Ge", 0.8787, 0.6296, 0.3922], ["Si", 0.0067, 0.2479, 0.349], ["Ge", 0.2466, 0.0053, 0.3508], ["Si", 0.0051, 0.7501, 0.3483], ["Ge", 0.2456, 0.5026, 0.3513], ["Si", 0.5026, 0.2495, 0.3486], ["Ge", 0.742, 0.999, 0.3495], ["Si", 0.4983, 0.7454, 0.3506], ["Ge", 0.7499, 0.5087, 0.3471], ["Si", 0.1223, 0.125, 0.3046], ["Ge", 0.3778, 0.375, 0.3046], ["Si", 0.1223, 0.625, 0.3046], ["Ge", 0.3778, 0.875, 0.3046], ["Si", 0.6223, 0.125, 0.3046], ["Ge", 0.8778, 0.375, 0.3046], ["Si", 0.6223, 0.625, 0.3046], ["Ge", 0.8778, 0.875, 0.3046], ["Si", 0.0027, 0.0, 0.2611], ["Ge", 0.2472, 0.25, 0.2611], ["Si", 0.0027, 0.5, 0.2611], ["Ge", 0.2472, 0.75, 0.2611], ["Si", 0.5027, 0.0, 0.2611], ["Ge", 0.7472, 0.25, 0.2611], ["Si", 0.5027, 0.5, 0.2611], ["Ge", 0.7472, 0.75, 0.2611], ["Si", 0.1223, 0.375, 0.2176], ["Ge", 0.3778, 0.125, 0.2176], ["Si", 0.1223, 0.875, 0.2176], ["Ge", 0.3778, 0.625, 0.2176], ["Si", 0.6223, 0.375, 0.2176], ["Ge", 0.8778, 0.125, 0.2176], ["Si", 0.6223, 0.875, 0.2176], ["Ge", 0.8778, 0.625, 0.2176], ["Si", 0.0027, 0.25, 0.1741], ["Ge", 0.2472, 0.0, 0.1741], ["Si", 0.0027, 0.75, 0.1741], ["Ge", 0.2472, 0.5, 0.1741], ["Si", 0.5027, 0.25, 0.1741], ["Ge", 0.7472, 0.0, 0.1741], ["Si", 0.5027, 0.75, 0.1741], ["Ge", 0.7472, 0.5, 0.1741], ["Si", 0.1223, 0.125, 0.1305], ["Ge", 0.3778, 0.375, 0.1305], ["Si", 0.1223, 0.625, 0.1305], ["Ge", 0.3778, 0.875, 0.1305], ["Si", 0.6223, 0.125, 0.1305], ["Ge", 0.8778, 0.375, 0.1305], ["Si", 0.6223, 0.625, 0.1305], ["Ge", 0.8778, 0.875, 0.1305], ["Si", 0.005, 0.9998, 0.0857], ["Ge", 0.2471, 0.2439, 0.0855], ["Si", 0.0125, 0.4922, 0.0866], ["Ge", 0.2545, 0.7415, 0.0848], ["Si", 0.5043, 0.9978, 0.0893], ["Ge", 0.7573, 0.2428, 0.088], ["Si", 0.5087, 0.4991, 0.0864], ["Ge", 0.746, 0.75, 0.0862], ["Si", 0.1308, 0.3676, 0.0384], ["Ge", 0.382, 0.1135, 0.0449], ["Si", 0.1261, 0.8723, 0.0439], ["Ge", 0.3907, 0.6163, 0.0385], ["Si", 0.6351, 0.3698, 0.0469], ["Ge", 0.8879, 0.1308, 0.0398], ["Si", 0.6178, 0.8813, 0.0435], ["Ge", 0.8827, 0.6196, 0.048], ["Si", 0.9887, 0.2705, 0.9922], ["Ge", 0.2748, 0.9718, 0.9981], ["Si", 0.0131, 0.73, 0.0061], ["Ge", 0.2996, 0.4494, 0.9957], ["Si", 0.5106, 0.2446, 0.0088], ["Ge", 0.7297, 0.0247, 0.9985], ["Si", 0.4896, 0.7727, 0.998], ["Ge", 0.7778, 0.4779, 0.0027], ["Tb", 0.1208, 0.8775, 0.5464], ["Si", 0.442, 0.9306, 0.8102], ["O", 0.0437, 0.5463, 0.4691], ["O", 0.2764, 0.935, 0.6689], ["O", 0.8261, 0.3965, 0.8857], ["O", 0.5504, 0.0165, 0.8261], ["O", 0.4014, 0.2719, 0.5704], ["O", 0.4206, 0.3437, 0.9908], ["O", 0.0325, 0.2749, 0.5164], ["O", 0.9055, 0.0155, 0.8154], ["O", 0.7965, 0.347, 0.7572], ["O", 0.6518, 0.8357, 0.8768], ["O", 0.2929, 0.4365, 0.7356], ["O", 0.0066, 0.3022, 0.8188], ["O", 0.0627, 0.8437, 0.8193], ["O", 0.8215, 0.8725, 0.6948], ["O", 0.8989, 0.8948, 0.8812], ["O", 0.1855, 0.5022, 0.5579], ["Tb", 0.674, 0.7085, 0.8192], ["Tb", 0.4964, 0.2303, 0.5105], ["Tb", 0.4624, 0.832, 0.8981], ["O", 0.5289, 0.3037, 0.7308], ["Si", 0.0166, 0.1303, 0.5159], ["O", 0.3447, 0.5177, 0.8188], ["Tb", 0.5642, 0.1425, 0.7697], ["O", 0.6052, 0.4722, 0.8864], ["O", 0.0518, 0.0492, 0.4726], ["O", 0.0681, 0.8491, 0.6531], ["O", 0.2894, 0.4645, 0.9412], ["O", 0.7758, 0.5595, 0.693], ["Si", 0.8098, 0.7905, 0.5732], ["O", 0.1061, 0.0703, 0.5505], ["Tb", 0.1658, 0.6135, 0.7216], ["O", 0.6579, 0.5291, 0.7949], ["Tb", 0.7278, 0.0226, 0.8565], ["Tb", 0.7095, 0.0, 0.5228], ["Tb", 0.0201, 0.5824, 0.5333], ["O", 0.8623, 0.6891, 0.8015], ["O", 0.2312, 0.796, 0.5949], ["Tb", 0.8726, 0.5357, 0.7539], ["O", 0.9866, 0.6979, 0.7277], ["O", 0.9551, 0.7696, 0.5599], ["O", 0.1173, 0.6406, 0.991], ["Tb", 0.5872, 0.2852, 0.5998], ["O", 0.0608, 0.5216, 0.8926], ["O", 0.4731, 0.7864, 0.8158], ["O", 0.2171, 0.0187, 0.9489], ["Tb", 0.6041, 0.6181, 0.6596], ["O", 0.6239, 0.3827, 0.5409], ["O", 0.5674, 0.4215, 0.6533], ["Tb", 0.0275, 0.3331, 0.8863], ["O", 0.7304, 0.1678, 0.8072], ["O", 0.6801, 0.0399, 0.7227], ["O", 0.342, 0.6844, 0.889], ["O", 0.3666, 0.8859, 0.4532], ["Tb", 0.1884, 0.6293, 0.9275], ["O", 0.9362, 0.103, 0.6397], ["Si", 0.9224, 0.2444, 0.624], ["O", 0.3331, 0.9459, 0.8451], ["O", 0.2052, 0.2169, 0.6879], ["Tb", 0.6914, 0.3532, 0.8294], ["O", 0.5858, 0.1645, 0.9729], ["Tb", 0.4746, 0.481, 0.7666], ["Tb", 0.9215, 0.6968, 0.6626], ["Tb", 0.7571, 0.776, 0.9312], ["O", 0.0972, 0.7856, 0.9028], ["O", 0.8844, 0.3706, 0.9838], ["O", 0.5654, 0.566, 0.4757], ["Tb", 0.9319, 0.8576, 0.7608], ["O", 0.7882, 0.632, 0.8824], ["O", 0.5925, 0.8377, 0.6888], ["Tb", 0.757, 0.026, 0.6473], ["O", 0.6577, 0.1857, 0.6537], ["O", 0.0489, 0.445, 0.7389], ["O", 0.0693, 0.5756, 0.6577], ["O", 0.1774, 0.7709, 0.4938], ["Tb", 0.3729, 0.3244, 0.6857], ["O", 0.2843, 0.2285, 0.4939], ["Tb", 0.9832, 0.6714, 0.8547], ["O", 0.713, 0.8418, 0.7672], ["Tb", 0.1027, 0.0525, 0.6801], ["O", 0.7717, 0.975, 0.9493], ["O", 0.4887, 0.6246, 0.7156], ["O", 0.9285, 0.7959, 0.9713], ["Tb", 0.2061, 0.3028, 0.5596], ["O", 0.5054, 0.3184, 0.8183], ["O", 0.0553, 0.2893, 0.6087], ["Si", 0.6926, 0.8934, 0.7204], ["O", 0.7427, 0.5461, 0.9531], ["Si", 0.5422, 0.1485, 0.9209], ["O", 0.7208, 0.7771, 0.5327], ["O", 0.4255, 0.9743, 0.7619], ["Si", 0.0003, 0.9495, 0.8467], ["O", 0.5693, 0.7504, 0.9561], ["O", 0.9003, 0.3167, 0.6683], ["O", 0.2685, 0.7457, 0.7564], ["Tb", 0.1713, 0.4095, 0.7958], ["O", 0.2771, 0.4259, 0.64], ["O", 0.6618, 0.169, 0.8942], ["Tb", 0.8149, 0.3206, 0.5253], ["O", 0.5422, 0.0303, 0.4794], ["O", 0.7862, 0.9302, 0.5871], ["O", 0.4161, 0.3793, 0.455], ["Si", 0.2106, 0.8225, 0.6451], ["Tb", 0.309, 0.5858, 0.605], ["O", 0.1111, 0.5913, 0.8082], ["O", 0.841, 0.5149, 0.5374], ["Tb", 0.032, 0.9414, 0.9344], ["Tb", 0.2823, 0.1086, 0.887], ["O", 0.2277, 0.294, 0.8635], ["Tb", 0.9103, 0.1892, 0.7749], ["O", 0.031, 0.2158, 0.9482], ["O", 0.8631, 0.8997, 0.4546], ["O", 0.4738, 0.0201, 0.9175], ["Tb", 0.6419, 0.5806, 0.5407], ["O", 0.4327, 0.2378, 0.9096], ["O", 0.8135, 0.27, 0.592], ["O", 0.279, 0.7057, 0.6667], ["O", 0.8681, 0.3827, 0.4501], ["O", 0.0835, 0.0409, 0.874], ["Tb", 0.2682, 0.71, 0.8226], ["Tb", 0.0932, 0.3841, 0.671], ["Tb", 0.4033, 0.4106, 0.8751], ["O", 0.689, 0.2343, 0.4754], ["O", 0.0019, 0.0413, 0.7365], ["O", 0.8733, 0.1074, 0.5206], ["O", 0.6113, 0.1286, 0.5553], ["O", 0.5061, 0.611, 0.5945], ["Tb", 0.4023, 0.8124, 0.7146], ["Si", 0.7398, 0.5031, 0.9029], ["O", 0.7744, 0.6975, 0.611], ["Tb", 0.7087, 0.3431, 0.6935], ["O", 0.3729, 0.8494, 0.9795]]}, "structure_after_r2scan": {"lattice_angstrom": [[11.106, 0.0, 0.0], [0.0, 11.106, 0.0], [0.0, 0.0, 31.903]], "sites_fractional": [["Si", 0.978, 0.9924, 0.4346], ["Ge", 0.2803, 0.2804, 0.4395], ["Si", 0.978, 0.4694, 0.4304], ["Ge", 0.2438, 0.7767, 0.4406], ["Si", 0.4653, 0.978, 0.4372], ["Ge", 0.756, 0.2751, 0.4259], ["Si", 0.4953, 0.498, 0.436], ["Ge", 0.7727, 0.7759, 0.4474], ["Si", 0.1238, 0.3687, 0.392], ["Ge", 0.3779, 0.1291, 0.3933], ["Si", 0.1131, 0.8793, 0.3924], ["Ge", 0.3665, 0.629, 0.3976], ["Si", 0.6154, 0.3894, 0.3874], ["Ge", 0.8761, 0.1275, 0.3896], ["Si", 0.6139, 0.8707, 0.398], ["Ge", 0.8771, 0.6282, 0.3952], ["Si", 0.0059, 0.2469, 0.3471], ["Ge", 0.2448, 0.0039, 0.3494], ["Si", 0.0006, 0.7499, 0.3489], ["Ge", 0.2462, 0.5019, 0.3498], ["Si", 0.5022, 0.2493, 0.3477], ["Ge", 0.7413, 0.9949, 0.3502], ["Si", 0.4993, 0.745, 0.3511], ["Ge", 0.7485, 0.5089, 0.3475], ["Si", 0.1223, 0.125, 0.3046], ["Ge", 0.3778, 0.375, 0.3046], ["Si", 0.1223, 0.625, 0.3046], ["Ge", 0.3778, 0.875, 0.3046], ["Si", 0.6223, 0.125, 0.3046], ["Ge", 0.8778, 0.375, 0.3046], ["Si", 0.6223, 0.625, 0.3046], ["Ge", 0.8778, 0.875, 0.3046], ["Si", 0.0027, 0.0, 0.2611], ["Ge", 0.2472, 0.25, 0.2611], ["Si", 0.0027, 0.5, 0.2611], ["Ge", 0.2472, 0.75, 0.2611], ["Si", 0.5027, 0.0, 0.2611], ["Ge", 0.7472, 0.25, 0.2611], ["Si", 0.5027, 0.5, 0.2611], ["Ge", 0.7472, 0.75, 0.2611], ["Si", 0.1223, 0.375, 0.2176], ["Ge", 0.3778, 0.125, 0.2176], ["Si", 0.1223, 0.875, 0.2176], ["Ge", 0.3778, 0.625, 0.2176], ["Si", 0.6223, 0.375, 0.2176], ["Ge", 0.8778, 0.125, 0.2176], ["Si", 0.6223, 0.875, 0.2176], ["Ge", 0.8778, 0.625, 0.2176], ["Si", 0.0027, 0.25, 0.1741], ["Ge", 0.2472, 0.0, 0.1741], ["Si", 0.0027, 0.75, 0.1741], ["Ge", 0.2472, 0.5, 0.1741], ["Si", 0.5027, 0.25, 0.1741], ["Ge", 0.7472, 0.0, 0.1741], ["Si", 0.5027, 0.75, 0.1741], ["Ge", 0.7472, 0.5, 0.1741], ["Si", 0.1223, 0.125, 0.1305], ["Ge", 0.3778, 0.375, 0.1305], ["Si", 0.1223, 0.625, 0.1305], ["Ge", 0.3778, 0.875, 0.1305], ["Si", 0.6223, 0.125, 0.1305], ["Ge", 0.8778, 0.375, 0.1305], ["Si", 0.6223, 0.625, 0.1305], ["Ge", 0.8778, 0.875, 0.1305], ["Si", 0.0047, 0.0002, 0.0857], ["Ge", 0.2448, 0.2456, 0.0852], ["Si", 0.0088, 0.4946, 0.0862], ["Ge", 0.2519, 0.7435, 0.0843], ["Si", 0.5025, 0.9992, 0.0891], ["Ge", 0.7538, 0.2473, 0.0872], ["Si", 0.5065, 0.5016, 0.0861], ["Ge", 0.7469, 0.7495, 0.0864], ["Si", 0.1271, 0.3725, 0.0383], ["Ge", 0.3782, 0.114, 0.0448], ["Si", 0.1206, 0.8712, 0.0421], ["Ge", 0.3875, 0.6191, 0.0376], ["Si", 0.6291, 0.3727, 0.045], ["Ge", 0.8932, 0.1384, 0.0405], ["Si", 0.6158, 0.878, 0.0439], ["Ge", 0.8801, 0.6213, 0.0455], ["Si", 0.9884, 0.2789, 0.9905], ["Ge", 0.2689, 0.9737, 0.9975], ["Si", 0.0175, 0.7219, 0.0022], ["Ge", 0.2888, 0.4575, 0.9946], ["Si", 0.4984, 0.2503, 0.0079], ["Ge", 0.7535, 0.0071, 0.0048], ["Si", 0.4855, 0.7765, 0.997], ["Ge", 0.7725, 0.4806, 0.0006], ["Tb", 0.1282, 0.8903, 0.5407], ["Si", 0.4321, 0.9445, 0.8093], ["O", 0.0603, 0.5358, 0.4637], ["O", 0.2644, 0.9528, 0.6637], ["O", 0.8234, 0.4042, 0.8822], ["O", 0.536, 0.0303, 0.8291], ["O", 0.4003, 0.2733, 0.5672], ["O", 0.3995, 0.3412, 0.9908], ["O", 0.04, 0.289, 0.514], ["O", 0.9034, 0.0351, 0.8117], ["O", 0.7811, 0.3657, 0.7537], ["O", 0.6492, 0.8427, 0.8758], ["O", 0.2796, 0.4526, 0.7277], ["O", 0.9985, 0.3156, 0.8135], ["O", 0.0576, 0.8612, 0.8125], ["O", 0.8069, 0.9156, 0.6888], ["O", 0.897, 0.9003, 0.8751], ["O", 0.1872, 0.5087, 0.5545], ["Tb", 0.6683, 0.7319, 0.8133], ["Tb", 0.4888, 0.2369, 0.5071], ["Tb", 0.4586, 0.8389, 0.8959], ["O", 0.5078, 0.3119, 0.7289], ["Si", 0.0264, 0.1444, 0.5143], ["O", 0.3329, 0.528, 0.8128], ["Tb", 0.5446, 0.1694, 0.7763], ["O", 0.6039, 0.4857, 0.8819], ["O", 0.0578, 0.0561, 0.4719], ["O", 0.0618, 0.8651, 0.6405], ["O", 0.2827, 0.4697, 0.9397], ["O", 0.7798, 0.5938, 0.6817], ["Si", 0.8131, 0.7908, 0.5526], ["O", 0.1168, 0.0855, 0.5489], ["Tb", 0.1573, 0.6342, 0.7183], ["O", 0.6472, 0.5557, 0.7867], ["Tb", 0.7249, 0.0299, 0.852], ["Tb", 0.7116, 0.0336, 0.509], ["Tb", 0.032, 0.5908, 0.5254], ["O", 0.8541, 0.7083, 0.793], ["O", 0.2374, 0.8078, 0.5891], ["Tb", 0.8555, 0.5556, 0.7438], ["O", 0.9796, 0.7235, 0.7171], ["O", 0.9591, 0.7807, 0.5465], ["O", 0.1282, 0.6368, 0.9896], ["Tb", 0.5814, 0.2937, 0.5959], ["O", 0.0647, 0.5305, 0.8823], ["O", 0.4691, 0.8016, 0.8134], ["O", 0.2067, 0.0194, 0.9488], ["Tb", 0.5987, 0.6047, 0.6536], ["O", 0.6227, 0.3857, 0.5345], ["O", 0.5687, 0.4128, 0.6539], ["Tb", 0.0274, 0.339, 0.8817], ["O", 0.7207, 0.1906, 0.8094], ["O", 0.6932, 0.1027, 0.7284], ["O", 0.3448, 0.6819, 0.8855], ["O", 0.359, 0.8876, 0.4527], ["Tb", 0.1839, 0.6345, 0.9225], ["O", 0.904, 0.0996, 0.6293], ["Si", 0.9047, 0.2456, 0.6219], ["O", 0.3212, 0.951, 0.8437], ["O", 0.1864, 0.226, 0.6846], ["Tb", 0.6949, 0.3836, 0.8225], ["O", 0.5688, 0.1758, 0.9714], ["Tb", 0.463, 0.499, 0.7605], ["Tb", 0.9204, 0.7113, 0.6517], ["Tb", 0.7538, 0.7738, 0.9294], ["O", 0.1044, 0.7932, 0.893], ["O", 0.8798, 0.3744, 0.9822], ["O", 0.5672, 0.5717, 0.471], ["Tb", 0.9229, 0.8774, 0.7545], ["O", 0.7883, 0.6383, 0.8779], ["O", 0.5789, 0.9203, 0.687], ["Tb", 0.725, 0.0107, 0.6289], ["O", 0.6325, 0.1674, 0.6453], ["O", 0.0339, 0.4652, 0.7328], ["O", 0.0666, 0.5882, 0.649], ["O", 0.1734, 0.7631, 0.4907], ["Tb", 0.3561, 0.3224, 0.6822], ["O", 0.2805, 0.2334, 0.4917], ["Tb", 0.9779, 0.6862, 0.8475], ["O", 0.7061, 0.887, 0.7635], ["Tb", 0.0786, 0.0658, 0.6719], ["O", 0.8055, 0.9599, 0.9567], ["O", 0.4904, 0.6499, 0.7072], ["O", 0.944, 0.7681, 0.9612], ["Tb", 0.2043, 0.3101, 0.5613], ["O", 0.5047, 0.3414, 0.814], ["O", 0.0398, 0.2871, 0.6075], ["Si", 0.6892, 0.9556, 0.7181], ["O", 0.7411, 0.5515, 0.95], ["Si", 0.5357, 0.149, 0.9208], ["O", 0.7413, 0.7671, 0.5045], ["O", 0.4171, 0.9944, 0.7619], ["Si", 0.9975, 0.9642, 0.8418], ["O", 0.5649, 0.7566, 0.9547], ["O", 0.8905, 0.3032, 0.6694], ["O", 0.2754, 0.7574, 0.7528], ["Tb", 0.1578, 0.4272, 0.7905], ["O", 0.267, 0.4201, 0.6321], ["O", 0.6662, 0.1436, 0.9004], ["Tb", 0.82, 0.329, 0.5231], ["O", 0.5254, 0.0425, 0.4772], ["O", 0.7686, 0.9241, 0.5655], ["O", 0.4147, 0.3823, 0.453], ["Si", 0.2066, 0.8391, 0.6386], ["Tb", 0.2997, 0.5924, 0.6029], ["O", 0.1035, 0.6135, 0.7981], ["O", 0.8468, 0.5236, 0.5295], ["Tb", 0.0265, 0.9382, 0.9304], ["Tb", 0.2776, 0.1162, 0.8871], ["O", 0.2249, 0.3025, 0.8606], ["Tb", 0.8957, 0.2014, 0.7698], ["O", 0.0342, 0.2311, 0.9461], ["O", 0.8687, 0.9123, 0.4564], ["O", 0.453, 0.0272, 0.9191], ["Tb", 0.6408, 0.5778, 0.5364], ["O", 0.4403, 0.245, 0.9018], ["O", 0.7998, 0.2964, 0.5918], ["O", 0.2696, 0.7235, 0.6627], ["O", 0.8705, 0.3792, 0.4484], ["O", 0.0779, 0.0513, 0.8718], ["Tb", 0.2608, 0.7266, 0.8198], ["Tb", 0.0791, 0.3952, 0.6676], ["Tb", 0.3977, 0.4239, 0.8712], ["O", 0.6972, 0.223, 0.474], ["O", 0.9942, 0.0569, 0.7311], ["O", 0.884, 0.1235, 0.5208], ["O", 0.6158, 0.1344, 0.5525], ["O", 0.5006, 0.6003, 0.5899], ["Tb", 0.3997, 0.838, 0.7091], ["Si", 0.7383, 0.5109, 0.8995], ["O", 0.7637, 0.7006, 0.5885], ["Tb", 0.6891, 0.2986, 0.6936], ["O", 0.367, 0.8505, 0.9793]]}, "definitions": "The barrier for holes is the channel's valence edge less the insulator's, and that for electrons is the insulator's conduction edge less the channel's. By our own rule, the glass's valence edge passes over one filled level for every 20 anions, which in oxides usually puts it 0.2 to 0.7 eV under the highest, and with nitrogen can put it further. Its conduction edge passes over up to as many empty levels that are spread over fewer than ten atoms.", "run_times": ["r²SCAN and HSE06 on the channel's crystal in our DFT code (8 atoms): 40 s on 16 vCPUs (AMD EPYC).", "melt, quench and vibrations of the glass with PET-MAD, 6 runs (104 atoms): 1,886 to 2,023 s each on 4 vCPUs (AMD EPYC).", "r²SCAN relaxation of the glass in our DFT code, 6 runs (104 atoms): 145 to 637 s each on 16 vCPUs (AMD EPYC, Intel Xeon).", "levels of the glass in our DFT code, once with HSE06 and twice with dielectric-dependent PBE0, 6 runs (104 atoms): 287 to 531 s each on 16 vCPUs (Intel Xeon).", "melt and quench of the insulator on the channel with PET-MAD, 10 runs (221 atoms): 1,000 to 1,328 s each on 16 vCPUs (AMD EPYC).", "r²SCAN relaxation of the stack in our DFT code, 10 runs (221 atoms): 140 to 437 s each on 16 vCPUs (AMD EPYC, Intel Xeon)."]}